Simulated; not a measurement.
{"formula": "Ca5Ga2N4", "space_group": "Cmce", "property": "magnetic moments under pressure", "method": {"name": "r²SCAN, from cells of slightly less and more volume with the shape and atoms relaxed, at 0 K", "program": "dft", "known_error": "In our tests of r²SCAN on three strongly magnetic metals, the net moment's fall with pressure was within 12% of the measured one in two of them, but three times too small in YFe₂, and in 29 crystals whose d ln m/d ln V was 1 or more, another meta-GGA found no magnetic order in half, and typically differed by a factor of two in the rest."}, "notes": ["The remaining notes are on the crystal's structure and ground state.", "r²SCAN can give a metal moments that are too large, or that the real one lacks, and can choose the wrong order."], "structure": {"cell": {"a": 4.845, "b": 11.107, "c": 14.264}, "sites": [["Ca", "4a", 0, 0, 0], ["Ca", "8f", 0, 0.1157, 0.3267], ["Ca", "8f", 0, 0.2283, 0.5802], ["Ga", "8f", 0, 0.0929, 0.808], ["N", "8f", 0, 0.0794, 0.1572], ["N", "8f", 0, 0.1943, 0.9191]], "relaxed_in": "r²SCAN", "starting_structure": "a calculated one from the Materials Project"}, "values": {"log_moment_slope_with_log_volume": 0.6, "hydrostatic_bulk_modulus_GPa": 74.8}, "ground_state": {"method": "r²SCAN", "program": "dft", "energy_above_hull_meV_per_atom": 0, "magnetic_order": "ferromagnetic", "kind_of_order_is_decided_in_this_method": false}, "notes_on_the_results": {"notes": ["With 2% less and more volume (steps of 0.02 in ln V), and the shape and atoms relaxed, in the same magnetic order, the pressure changes by +1.56 and −1.43 GPa, which is a bulk modulus of 74.8 GPa. Each 1% of volume changes a by 0.32%, b by 0.32% and c by 0.35%.", "The integral of the spin density's size, which is 0.06 μB per atom, changes by −1.17% when squeezed and by +1.24% when stretched, so d ln m/d ln V is 0.60. The net moment changes by −0.007 and +0.008 μB per formula unit."]}, "run_times": {"this_property": ["r²SCAN relaxation in a fixed cell, 6 runs (22 atoms, 240 k-points, spin-polarised): from 23 s (1 step) to 2.4 min (4 steps) on 16 vCPUs, summing to 6.8 min."]}}